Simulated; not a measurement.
{"formula": "KHgPS4", "space_group": "P2_1/m", "property": "band gap", "method": {"name": "HSE06, without phonons or spin–orbit coupling, but for the values that name the coupling", "program": "dft", "known_error": "In our tests on 150 semiconductors to which it gave 1 to 4 eV, HSE06 missed the measured gap by 0.3 eV on average, and was up to about 1 eV too narrow in ionic ones."}, "notes": ["The change that spin–orbit coupling makes to the gap is from HSE06 made self-consistent with it.", "Coordinates of k are in the reciprocal axes of the conventional cell."], "caution": "The crystal's structure or ground state is in some doubt; see the notes after the results.", "values": {"band_gap_eV": 2.37, "gap_type": "indirect", "valence_top_at": "zone-boundary point k = (0.5, 0, −0.5)", "conduction_bottom_at": "zone-boundary point k = (0, 0, 0.5)", "least_direct_gap_eV": 2.47, "least_direct_gap_at": "zone-boundary point k = (0, 0, 0.5)", "band_gap_with_spin_orbit_eV": 2.36, "least_direct_gap_with_spin_orbit_eV": 2.46}, "structure": {"cell": {"a": 6.139, "b": 6.85, "c": 8.472, "beta": 105.62}, "sites": [["K", "2e", 0.2536, 0.25, 0.0703], ["Hg", "2e", 0.2258, 0.25, 0.5474], ["P", "2e", 0.8049, 0.25, 0.6987], ["S", "2e", 0.5796, 0.25, 0.4662], ["S", "2e", 0.6547, 0.25, 0.8799], ["S", "4f", -0.0222, 0.5152, 0.283]], "relaxed_in": "r²SCAN+rVV10", "starting_structure": "a calculated one from the Alexandria database"}, "ground_state": {"method": "r²SCAN+rVV10", "program": "dft", "energy_above_hull_meV_per_atom": 40, "band_gap_eV": 1.67, "band_gap_with_spin_orbit_eV": 1.66, "magnetic_order": "none"}, "notes_on_the_results": {"notes": ["The remaining notes are on the crystal's structure and ground state.", "The crystal's strongest bonds, judged by their lengths, formed layers before its relaxation, and now form a three-dimensional network."]}, "run_times": {"this_property": ["HSE06 single point with band energies, 2 runs (14 atoms): 12 s (30 k-points, bands at 6 k-points) and 17 s (12 k-points, bands at 2 k-points) on 16 vCPUs.", "HSE06+SOC single point with band energies (14 atoms, 12 k-points, bands at 2 k-points): 61 s on 16 vCPUs (Intel Xeon).", "Together these used 24 vCPU-minutes."]}}